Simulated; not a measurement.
{"formula": "Mg2VO3", "space_group": "Immm", "property": "band gap", "method": {"name": "HSE06, without phonons or spin–orbit coupling", "program": "dft", "known_error": "In our tests on seven magnetic oxides of Ti or V, HSE06's gap was 0.9 to 2.2 eV wider than the measured one."}, "notes": ["Whether the gap is direct is judged in the zone of the magnetic cell, which is twice as large as the crystal's primitive cell and folds its bands.", "Excitations within a partly filled d shell can absorb light far below this gap.", "The remaining notes are on the crystal's structure and ground state.", "r²SCAN+U can choose the wrong magnetic order, or give one to a crystal that really has none."], "caution": "The crystal's structure or ground state is in some doubt; see the notes after the results.", "values": {"band_gap_eV": 3.25, "gap_type": "indirect", "least_direct_gap_eV": 3.34, "sizes_of_the_largest_moments_within_atomic_spheres_μB": {"V": 2.19}}, "structure": {"cell": {"a": 2.973, "b": 4.262, "c": 9.061}, "sites": [["Mg", "4i", 0, 0, 0.3336], ["V", "2a", 0, 0, 0], ["O", "2d", 0.5, 0, 0.5], ["O", "4j", 0.5, 0, 0.1734]], "relaxed_in": "r²SCAN+U (U = 1 eV on V)", "starting_structure": "a calculated one from the Open Quantum Materials Database"}, "ground_state": {"method": "r²SCAN+U", "program": "dft", "energy_above_hull_meV_per_atom": 5, "band_gap_eV": 2.56, "magnetic_order": "antiferromagnetic"}, "notes_on_the_results": {"notes": ["The remaining notes are on the crystal's structure and ground state.", "The lowest calculated mixture of competing phases rests on the fitted energy of V, with which that metal's compounds are usually off by 0.1 eV for each of its atoms, and seldom by over 0.3. Alloys and other metal-rich compounds of V are left out in r²SCAN+U, and one of them might lower the mixture."]}, "run_times": {"this_property": ["HSE06 single point (12 atoms, 4×4×4 k-mesh, spin-polarised): 14 s on 16 vCPUs (AMD EPYC)."]}}